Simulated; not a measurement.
{"formula": "SrBiO3", "space_group": "C2/c", "property": "infrared spectrum", "method": {"name": "r²SCAN, from the harmonic vibrations at Γ and the Born charges", "program": "dft", "known_error": "In our tests of r²SCAN on 200 measured infrared and Raman lines of 41 crystals, half of the frequencies were within 1.6% and nine in ten within 7%, soft ones worst, but no intensity was compared with a measurement."}, "notes": ["By symmetry, the optical modes are 13Ag + 14Bg, seen in Raman spectra alone; and 15Au + 15Bu, seen in infrared spectra alone.", "Only a few kinds of bond are examined in naming a mode's motion, so it may also stretch others.", "The lines are at their harmonic, transverse frequencies. Stability away from Γ wasn't calculated. Intensities are areas, averaged over directions and for a mole of the formula as it's written. A relative one has the largest as 100, and is null where symmetry forbids the line. Brackets give the direction of the field that is absorbed. Only the main shares of the kinetic energy are given.", "The values leave out spin–orbit coupling."], "caution": "Some of these results are doubtful; see the notes after them.", "values": {"infrared_active_lines": 30, "strongest_line_cm-1": 416, "its_intensity_km_per_mol": 709, "total_intensity_km_per_mol": 5014, "highest_polar_longitudinal_frequency_cm-1": 587, "lines": [{"frequency_cm-1": 53, "symmetry": "Bg", "relative_intensity": null, "raman_active": true, "kinetic_energy": "Bi 50%, Sr 37%"}, {"frequency_cm-1": 55, "symmetry": "Ag", "relative_intensity": null, "raman_active": true, "kinetic_energy": "Bi 41%, Sr 35%, O 24%"}, {"frequency_cm-1": 72, "symmetry": "Bg", "relative_intensity": null, "raman_active": true, "kinetic_energy": "Bi 68%, Sr 27%"}, {"frequency_cm-1": 82, "symmetry": "Au (∥ b)", "relative_intensity": 0, "raman_active": false, "kinetic_energy": "Sr 48%, Bi 39%"}, {"frequency_cm-1": 85, "symmetry": "Bu (⊥ b)", "relative_intensity": 4, "raman_active": false, "kinetic_energy": "Sr 44%, Bi 40%, O 16%"}, {"frequency_cm-1": 93, "symmetry": "Au (∥ b)", "relative_intensity": 4, "raman_active": false, "kinetic_energy": "Sr 52%, Bi 40%"}, {"frequency_cm-1": 102, "symmetry": "Ag", "relative_intensity": null, "raman_active": true, "kinetic_energy": "Sr 83%, O 17%"}, {"frequency_cm-1": 117, "symmetry": "Bu (⊥ b)", "relative_intensity": 2, "raman_active": false, "kinetic_energy": "Bi 54%, Sr 43%"}, {"frequency_cm-1": 118, "symmetry": "Bg", "relative_intensity": null, "raman_active": true, "kinetic_energy": "Sr 55%, O 42%"}, {"frequency_cm-1": 119, "symmetry": "Au (∥ b)", "relative_intensity": 5, "raman_active": false, "kinetic_energy": "Sr 65%, Bi 29%"}, {"frequency_cm-1": 126, "symmetry": "Bu (⊥ b)", "relative_intensity": 27, "raman_active": false, "kinetic_energy": "Bi 54%, O 26%, Sr 19%"}, {"frequency_cm-1": 128, "symmetry": "Ag", "relative_intensity": null, "raman_active": true, "kinetic_energy": "Sr 43%, Bi 41%, O 16%"}, {"frequency_cm-1": 131, "symmetry": "Bg", "relative_intensity": null, "raman_active": true, "kinetic_energy": "O 59%, Sr 31%"}, {"frequency_cm-1": 132, "symmetry": "Bu (⊥ b)", "relative_intensity": 5, "raman_active": false, "kinetic_energy": "Sr 47%, Bi 45%"}, {"frequency_cm-1": 141, "symmetry": "Bu (⊥ b)", "relative_intensity": 29, "raman_active": false, "kinetic_energy": "Bi 37%, O 34%, Sr 30%"}, {"frequency_cm-1": 146, "symmetry": "Au (∥ b)", "relative_intensity": 21, "raman_active": false, "kinetic_energy": "Bi 44%, O 33%, Sr 22%"}, {"frequency_cm-1": 147, "symmetry": "Ag", "relative_intensity": null, "raman_active": true, "kinetic_energy": "Sr 91%"}, {"frequency_cm-1": 150, "symmetry": "Bg", "relative_intensity": null, "raman_active": true, "kinetic_energy": "Sr 74%, Bi 21%"}, {"frequency_cm-1": 150, "symmetry": "Au (∥ b)", "relative_intensity": 9, "raman_active": false, "kinetic_energy": "Bi 55%, Sr 24%, O 21%"}, {"frequency_cm-1": 154, "symmetry": "Bu (⊥ b)", "relative_intensity": 19, "raman_active": false, "kinetic_energy": "Sr 45%, Bi 42%"}, {"frequency_cm-1": 155, "symmetry": "Bg", "relative_intensity": null, "raman_active": true, "kinetic_energy": "Sr 53%, Bi 32%"}, {"frequency_cm-1": 159, "symmetry": "Au (∥ b)", "relative_intensity": 2, "raman_active": false, "kinetic_energy": "Sr 47%, Bi 45%"}, {"frequency_cm-1": 173, "symmetry": "Ag", "relative_intensity": null, "raman_active": true, "kinetic_energy": "O 76%"}, {"frequency_cm-1": 177, "symmetry": "Bg", "relative_intensity": null, "raman_active": true, "kinetic_energy": "O 89%"}, {"frequency_cm-1": 187, "symmetry": "Au (∥ b)", "relative_intensity": 0, "raman_active": false, "kinetic_energy": "O 76%, Bi 17%"}, {"frequency_cm-1": 190, "symmetry": "Bu (⊥ b)", "relative_intensity": 1, "raman_active": false, "kinetic_energy": "O 82%"}, {"frequency_cm-1": 193, "symmetry": "Ag", "relative_intensity": null, "raman_active": true, "kinetic_energy": "O 66%, Sr 33%"}, {"frequency_cm-1": 215, "symmetry": "Bg", "relative_intensity": null, "raman_active": true, "kinetic_energy": "O 82%"}, {"frequency_cm-1": 217, "symmetry": "Au (∥ b)", "relative_intensity": 24, "raman_active": false, "kinetic_energy": "O 88%"}, {"frequency_cm-1": 226, "symmetry": "Bu (⊥ b)", "relative_intensity": 19, "raman_active": false, "kinetic_energy": "O 64%, Bi 29%"}, {"frequency_cm-1": 242, "symmetry": "Au (∥ b)", "relative_intensity": 31, "raman_active": false, "kinetic_energy": "O 71%, Bi 28%"}, {"frequency_cm-1": 253, "symmetry": "Bu (⊥ b)", "relative_intensity": 93, "raman_active": false, "kinetic_energy": "O 76%, Bi 23%"}, {"frequency_cm-1": 266, "symmetry": "Bu (⊥ b)", "relative_intensity": 21, "raman_active": false, "kinetic_energy": "O 77%, Bi 19%"}, {"frequency_cm-1": 268, "symmetry": "Ag", "relative_intensity": null, "raman_active": true, "kinetic_energy": "O 98%"}, {"frequency_cm-1": 290, "symmetry": "Au (∥ b)", "relative_intensity": 24, "raman_active": false, "kinetic_energy": "O 94%"}, {"frequency_cm-1": 293, "symmetry": "Bu (⊥ b)", "relative_intensity": 36, "raman_active": false, "kinetic_energy": "O 93%"}, {"frequency_cm-1": 299, "symmetry": "Ag", "relative_intensity": null, "raman_active": true, "kinetic_energy": "O 99%"}, {"frequency_cm-1": 302, "symmetry": "Au (∥ b)", "relative_intensity": 7, "raman_active": false, "kinetic_energy": "O 88%"}, {"frequency_cm-1": 312, "symmetry": "Bu (⊥ b)", "relative_intensity": 24, "raman_active": false, "kinetic_energy": "O 91%"}, {"frequency_cm-1": 314, "symmetry": "Bg", "relative_intensity": null, "raman_active": true, "kinetic_energy": "O 98%", "motion": "stretches Bi–O"}, {"frequency_cm-1": 325, "symmetry": "Bg", "relative_intensity": null, "raman_active": true, "kinetic_energy": "O 98%"}, {"frequency_cm-1": 335, "symmetry": "Ag", "relative_intensity": null, "raman_active": true, "kinetic_energy": "O 99%"}, {"frequency_cm-1": 356, "symmetry": "Bg", "relative_intensity": null, "raman_active": true, "kinetic_energy": "O 99%", "motion": "stretches Bi–O"}, {"frequency_cm-1": 361, "symmetry": "Ag", "relative_intensity": null, "raman_active": true, "kinetic_energy": "O 100%"}, {"frequency_cm-1": 380, "symmetry": "Bg", "relative_intensity": null, "raman_active": true, "kinetic_energy": "O 97%"}, {"frequency_cm-1": 390, "symmetry": "Ag", "relative_intensity": null, "raman_active": true, "kinetic_energy": "O 100%", "motion": "stretches Bi–O"}, {"frequency_cm-1": 393, "symmetry": "Au (∥ b)", "relative_intensity": 0, "raman_active": false, "kinetic_energy": "O 91%"}, {"frequency_cm-1": 416, "symmetry": "Bu (⊥ b)", "relative_intensity": 100, "raman_active": false, "kinetic_energy": "O 97%", "motion": "stretches Bi–O"}, {"frequency_cm-1": 444, "symmetry": "Au (∥ b)", "relative_intensity": 98, "raman_active": false, "kinetic_energy": "O 96%", "motion": "stretches Bi–O"}, {"frequency_cm-1": 458, "symmetry": "Bu (⊥ b)", "relative_intensity": 86, "raman_active": false, "kinetic_energy": "O 96%", "motion": "stretches Bi–O"}, {"frequency_cm-1": 466, "symmetry": "Ag", "relative_intensity": null, "raman_active": true, "kinetic_energy": "O 100%", "motion": "stretches Bi–O"}, {"frequency_cm-1": 485, "symmetry": "Bg", "relative_intensity": null, "raman_active": true, "kinetic_energy": "O 100%", "motion": "stretches Bi–O"}, {"frequency_cm-1": 492, "symmetry": "Au (∥ b)", "relative_intensity": 5, "raman_active": false, "kinetic_energy": "O 97%", "motion": "stretches Bi–O"}, {"frequency_cm-1": 505, "symmetry": "Bu (⊥ b)", "relative_intensity": 7, "raman_active": false, "kinetic_energy": "O 97%", "motion": "stretches Bi–O"}, {"frequency_cm-1": 547, "symmetry": "Bg", "relative_intensity": null, "raman_active": true, "kinetic_energy": "O 98%", "motion": "stretches Bi–O"}, {"frequency_cm-1": 549, "symmetry": "Ag", "relative_intensity": null, "raman_active": true, "kinetic_energy": "O 100%", "motion": "stretches Bi–O"}, {"frequency_cm-1": 571, "symmetry": "Au (∥ b)", "relative_intensity": 4, "raman_active": false, "kinetic_energy": "O 95%", "motion": "stretches Bi–O"}]}, "structure": {"cell": {"a": 10.582, "b": 6.047, "c": 10.328, "beta": 109.21}, "sites": [["Sr", "8f", 0.1371, 0.2038, 0.6311], ["Bi", "4c", 0.25, 0.25, 0], ["Bi", "4e", 0, 0.276, 0.25], ["O", "8f", 0.0786, 0.2313, 0.0647], ["O", "8f", 0.1523, 0.4587, 0.8309], ["O", "8f", 0.1759, 0.027, 0.3736]], "relaxed_in": "r²SCAN", "starting_structure": "a calculated one from the Alexandria database"}, "ground_state": {"method": "r²SCAN", "program": "dft", "energy_above_hull_meV_per_atom": 14, "magnetic_order": "none"}, "notes_on_the_results": {"notes": ["The second strongest line, at 444 cm⁻¹, is 98% as strong as the strongest, so a small error could make them change places.", "The Born charges, as means over directions and each element's atoms, are 2.49 for Sr, 5.24 for Bi and −2.58 for O. A line's dipole needn't follow from the mean Born charges, since their principal values run from −4.57 to −1.60 for O.", "The remaining notes are on the crystal's structure and ground state.", "The crystal lies 14 meV per atom above another structure of this formula, a measured one (COD 1008815) in space group P2_1/c.", "At its size, the gap in r²SCAN is typically 20 to 40% too narrow, by our tests, and can be under half the real one."]}, "run_times": {"this_property": ["r²SCAN DFPT Γ-point phonons, permittivity and Born charges with their ground state (20 atoms, 72 k-points, further k-points of its own for the field's response): 2.0 min on 16 vCPUs (AMD EPYC)."]}}